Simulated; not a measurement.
{"step": "NH2* + O* → NH* + OH*", "face": "Al₃Sc(111)", "about": "Part of a network of reactions for the thermal atomic layer deposition of Al3Sc on itself. The slab was cut from the crystal at rev-vdW-DF2's lattice (a = 4.094 Å), and is 7.3 Å thick, with its lowest 50% of atoms held and Al and Sc outermost. In rev-vdW-DF2 it had the lowest surface energy of 9 endings of 5 low-index faces that aren't polar, each in its smallest cell, at chemical potentials midway between those of the film's equilibria with its two neighbouring solids. In rev-vdW-DF2's tests of this slab with Cl, CO and an adatom, a finer k-mesh than the energies' moved an energy of adsorption by up to 0.03 eV (2.3%), a wider cell (where the site was the same) by 0.04 eV (2.8%), and more held layers by 0.11 eV (7.6%), where the percentages are of those energies' mean size.", "method": "Plane-wave PAW DFT in our DFT code. rev-vdW-DF2 made the structures and vibrations, from starts that learned potentials proposed, and r²SCAN+rVV10, optB88-vdW and RPBE are single points on those structures. optB88-vdW is close kin to rev-vdW-DF2, so their agreement shows little, and RPBE has no dispersion, so it binds large fragments too weakly. A star marks what is adsorbed. Each fragment is alone in its cell on a clean face, where a film that grows is crowded and rough. Energies are electronic, with no zero-point energy unless they say so. The slab is Al48Sc16, with its lowest 32 atoms held, in a cell of 1.16 nm² by 22.5 Å, with a dipole correction. Its k-mesh is 2×2 shifted for structures and 3×3 shifted for energies, which are extrapolated from a Gaussian smearing of 0.2 eV. Each energy had a search for lower electronic states. rev-vdW-DF2's also tested for a magnet, and the other methods have spin only where it found one. Wavenumbers are with the slab held still, so by the reduced mass the stretch of a bond to one of its atoms is too low, by up to about half where that atom is much the lighter. Reactants and products are each at their lowest found, and apart, from runs that aren't among those timed here. Atoms count as bonded within 1.22 times the sum of their covalent radii plus 0.1 Å, and hollows of different stacking aren't told apart.", "search": "The learned potential PET-MAD began 18 scans and 40 guesses with the bonds half made, and refined the lowest, which it also tried at 24 other places. Another learned potential climbed from 32 copies of the lowest tops. DFT tried 2 of the lowest paths, and a lower one may exist. Moves between sites and conformers are taken to be faster than the step. One calculator jumped between all these structures, which is the likely cause of any warning on its trajectory's energy.", "known_errors": ["Against 15 barriers of small molecules on Ru, Rh, Ir and NiAl, derived from measurements (three are those of functionals that match molecular beams, one of them RPBE), the mean absolute error was 0.41 eV (46% of the mean size) in rev-vdW-DF2, 0.50 (55%) in r²SCAN+rVV10, 0.35 (39%) in optB88-vdW and 0.16 (18%) in RPBE. On average rev-vdW-DF2 put the 7 from the gas 0.56 eV (77%) too low, the 5 splittings on the surface 0.29 eV (31%) too low and the 3 recombinations 0.28 eV (22%) too high. In rev-vdW-DF2, 29 differences between them of over 0.2 eV (0.87 on average) were 58% off, and 86% had the right sign. So rev-vdW-DF2 missed our pass mark (0.2 eV and 25%, with differences under 50% off and 85% right in sign). RPBE met it. Trends between faces are barely tested. No measured case had a halogen, a precursor or a large ligand, or was on Mo or a silicide.", "A random 162 steps were searched again on PET-MAD alone, about three times as hard and from another seed. In rev-vdW-DF2 its top was over 0.1 eV lower (about 14% of a typical barrier) in 24, and that much higher in 11. Only 10 of the lower ones were converged saddles that lead to the products, and those were at most 0.5 eV lower.", "As a test of the program alone, VASP made r²SCAN+rVV10 single points on the same structures for 1099 steps of smaller fragments without spin. Its barriers differed from our DFT code's by a mean 0.004 eV (0.6% of their mean size), and by at most 0.03."], "outcome": "The top is a saddle that was converged on DFT's forces, with a negative curvature along its mode. DFT relaxations from its two sides gave the structures before and after it. Those could stop at 0.05 eV/Å, so either may be a shelf and no true minimum.", "top_above_the_reactants_eV": {"rev-vdW-DF2": 1.03, "r²SCAN+rVV10": 1.03, "optB88-vdW": 1.1, "RPBE": 1.09, "range": "0.07 eV, 7% of their mean size (0.07 eV without RPBE)"}, "reaction_energy_eV": {"rev-vdW-DF2": 0.53, "r²SCAN+rVV10": 0.52, "optB88-vdW": 0.56, "RPBE": 0.58, "range": "0.06 eV, 11% of their mean size (0.04 eV without RPBE)", "signs": "agree"}, "rates": {"about": "By transition-state theory, at kT/h over the highest in free energy of the top and the two sides, with no tunnelling, diffusion or count of equivalent paths. Where two fragments meet, a constant is per site, and is to be multiplied by both coverages. The adsorbate's atoms vibrate harmonically on a rigid slab, with imaginary modes and those under 50 cm⁻¹ raised to that, which understates the entropy of what is loosely bound.", "°C": [200, 300, 400], "forward": {"rev-vdW-DF2_zero_point_change_to_the_top_eV": -0.14, "rev-vdW-DF2_prefactor_over_the_top_at_300_°C_per_s": "6.7e+12", "log10_rate_constant_per_s": {"rev-vdW-DF2": [3.4, 5.0, 6.2], "r²SCAN+rVV10": [3.3, 5.0, 6.2], "optB88-vdW": [2.6, 4.4, 5.7], "RPBE": [2.7, 4.5, 5.8], "range": [0.8, 0.6, 0.5], "range_without_RPBE": [0.8, 0.6, 0.5]}}, "backward": {"rev-vdW-DF2_zero_point_change_to_the_top_eV": -0.1, "rev-vdW-DF2_prefactor_over_the_top_at_300_°C_per_s": "5.1e+12", "log10_rate_constant_per_s": {"rev-vdW-DF2": [8.4, 9.2, 9.7], "r²SCAN+rVV10": [8.3, 9.1, 9.6], "optB88-vdW": [8.1, 8.9, 9.4], "RPBE": [8.3, 9.1, 9.6], "range": [0.3, 0.3, 0.3], "range_without_RPBE": [0.3, 0.3, 0.3]}}}, "in_rev-vdW-DF2": {"apart": {"NH2*": "N to 1 Al and 1 Sc", "O*": "O to 2 Al and 1 Sc", "NH*": "N to 2 Al and 1 Sc", "OH*": "O to 2 Al and 1 Sc"}, "along_the_path": {"before": {"eV_against_the_top_on_the_structures_mesh": -1.01, "parting_N1–H3_Å": 1.03, "forming_H3–O4_Å": 2.71, "bonded": "N to 1 Al and 1 Sc; O to 2 Al and 1 Sc"}, "top": {"eV_against_the_top_on_the_structures_mesh": 0.0, "parting_N1–H3_Å": 1.37, "forming_H3–O4_Å": 1.19, "bonded": "N to 2 Al and 1 Sc; H to 1 Al; O to 2 Al and 1 Sc"}, "after": {"eV_against_the_top_on_the_structures_mesh": -0.42, "parting_N1–H3_Å": 2.61, "forming_H3–O4_Å": 0.97, "bonded": "N to 2 Al and 1 Sc; O to 1 Al and 1 Sc"}}, "at_the_top": {"bonds_to_the_slab_Å": {"N1–Al(s)": [1.98, 2.01], "N1–Sc(s)": [2.28], "H3–Al(s)": [2.01], "O4–Al(s)": [1.88, 2.23], "O4–Sc(s)": [2.09]}, "own_bonds_Å": {"N1–H2": 1.03, "H3–O4": 1.19}, "bader_charge_e": -2.46, "bader_charges_e": {"N1": -1.81, "H2": 0.35, "H3": 0.53, "O4": -1.53}, "work_function_eV": {"clean": 4.43, "with_it": 4.17}, "d_band_centre_of_the_bonded_atoms_when_clean_eV": 1.95, "largest_move_of_a_slab_atom_Å": 0.29, "wavenumbers_cm-1": "1134i 177 351 356 394 453 642 695 771 1283 1546 3291", "structure_Å": "N1 0.00 0.00 1.06; H2 -0.01 0.43 2.00; H3 -0.48 -1.26 1.30; O4 -1.10 -2.23 0.99; Sc(s) 0.07 1.94 -0.13; Al(s) -1.58 -0.36 -0.13; Al(s) 1.60 -0.53 0.02; Sc(s) -2.74 -2.98 -0.05; Al(s) 0.15 -3.14 -0.07"}}, "run_times": ["a search for a fragment's poses with the learned potential PET-MAD (67 atoms): 111 s on 16 vCPUs (AMD EPYC).", "a search for a step's saddles with the learned potential PET-MAD (68 atoms): 270 s on 16 vCPUs (AMD EPYC).", "rev-vdW-DF2 search for a saddle and its ends in our DFT code, with the learned potential PET-MAD choosing the steps (68 atoms): 390 s on 16 vCPUs (Intel Xeon).", "rev-vdW-DF2 relaxation of a slab in our DFT code (64 atoms): 17 s on 16 vCPUs (AMD EPYC).", "rev-vdW-DF2 single point on a slab in our DFT code, with a search for lower electronic states, 3 runs (64 to 68 atoms): 12 to 123 s each on 16 vCPUs (AMD EPYC).", "r²SCAN+rVV10 single point on a slab in our DFT code, with a search for lower electronic states, 2 runs (64 to 68 atoms): 69 to 97 s each on 16 vCPUs (AMD EPYC, Intel Xeon).", "optB88-vdW single point on a slab in our DFT code, with a search for lower electronic states, 2 runs (64 to 68 atoms): 29 to 65 s each on 16 vCPUs (AMD EPYC, Intel Xeon).", "RPBE single point on a slab in our DFT code, with a search for lower electronic states, 2 runs (64 to 68 atoms): 25 to 45 s each on 16 vCPUs (AMD EPYC, Intel Xeon).", "searches for saddles and their ends with a learned potential, and not DFT (68 atoms): 13 s on one shared H100.", "rev-vdW-DF2 force constants of an adsorbate by finite differences in our DFT code (68 atoms): 302 s on 16 vCPUs (Intel Xeon)."]}